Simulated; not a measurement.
{"formula": "VN", "space_group": "Fm-3m", "property": "the elastic constants, and the bulk, shear and Young's moduli, in HSE06+D3", "method": {"name": "small strains in HSE06, starting from the crystal as relaxed in HSE06+D3", "program": "dft", "run_in": "HSE06+D3", "as_run": ["The DFT code strained the relaxed crystal in HSE06+D3. Its stresses aren't corrected for its coarse k-mesh, since r²SCAN may not hold this insulator's state."], "in_general": "The crystal is relaxed in HSE06, with D3 dispersion if its ground state is in HSE06+D3 or has layers, chains or molecules, and strained slightly along each independent direction, in its magnetic order. Each cell's atoms are relaxed on a coarse k-mesh, and r²SCAN's change of stress on a fine one corrects for that, except in magnetic, correlated or nearly gapless insulators. The moduli are Hill's means at 0 K. The DFT code relaxes the crystal and each strained cell's atoms, and gives the stresses. Our own scripts combine them and fit the constants."}, "notes": ["The DFT code strained the relaxed crystal in HSE06+D3. Its stresses aren't corrected for its coarse k-mesh, since r²SCAN may not hold this insulator's state."], "values": {"bulk_modulus_in_HSE06+D3_in_GPa": 290, "shear_modulus_in_HSE06+D3_in_GPa": 210, "Young's_modulus_in_HSE06+D3_in_GPa": 507}, "structure": {"cell": {"a": 4.131}, "sites": [["V", "4a", 0, 0, 0], ["N", "4b", 0.5, 0.5, 0.5]], "relaxed_in": "HSE06+D3", "starting_structure": "a measured one from the Crystallography Open Database"}, "notes_on_the_results": {"notes": ["Elastic constants in GPa (atoms relaxed under strains of about 1%, averaged over magnetic domains): C₁₁ = 732, C₁₂ = 69.8, C₄₄ = 153.", "A polycrystal, by Hill's mean: bulk modulus 290 GPa, shear modulus 210 GPa, Young's modulus 507 GPa, Poisson's ratio 0.21."]}, "run_times": {"this_calculation": ["HSE06+D3 relaxation in a fixed cell for the elastic constants, 5 runs (8 atoms, 6×6×6 k-mesh, spin-polarised): from 44 s (1 step) to 6.3 min (6 steps) on 16 vCPUs (AMD EPYC), summing to 19 min."]}}